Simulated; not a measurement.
{"formula": "AgPd3Te6", "space_group": "R3", "property": "optical response and colour of a metal", "method": {"name": "r²SCAN+rVV10", "program": "dft", "known_error": "In our tests on 21 metals, its reflectance near 633 nm missed the measured one by 4 percentage points in the median, but by 19 to 28 in copper, TiN and AuAl₂, and in an earlier test by 38 in VN."}, "notes": ["The spectrum is that of independent particles, without local fields or spin–orbit coupling. The free electrons' damping isn't calculated, but taken as 0.1 eV. The transitions between bands are smeared by 0.1 eV, and their lifetimes, which would smooth peaks and dips, are left out.", "A reflectance is a flat surface's at normal incidence, and the colour is that of its mirror reflection in daylight. They and ε are means over polarisations. The film is free-standing and has that mean ε, and the sunlight is AM1.5G. The sphere is far smaller than the wavelength, and a value for a range is a mean over photon energy. The dip is the lowest clear local minimum from 390 to 750 nm, and its place is only rough.", "The lowest plasmon is taken as the first energy at which ε₁ rises through zero with an ε₂ under 2, or under 5 if that zero is sharp. The strongest peak of energy loss can lie far higher. Over 8 eV ε₁ often grazes zero, so the plasmon can be many eV wide, and another zero could have counted. Its energy hasn't been tested against measurement."], "values": {"unscreened_plasma_energy_of_free_electrons_eV": 3.07, "least_unscreened_plasma_energy_over_polarisations_eV": 2.9, "polarisation_of_plasmon_and_onset": "along c", "lowest_plasmon_eV": 16.64, "interband_onset_eV": null, "reflectance_percent": {"450 nm": 63, "550 nm": 67, "633 nm": 64, "650 nm": 64}, "permittivity_at_633_nm": {"ε1": -8.9, "ε2": 23}, "dip_in_reflectance": {"wavelength_nm": 740, "reflectance_percent": 63}, "interband_ε2": {"0.5 eV": 118, "0.75 eV": 63, "1 eV": 42, "1.25 eV": 35, "1.5 eV": 27, "2 eV": 22, "3 eV": 7.2, "5 eV": 4.9}, "plasmonic_quality_−ε1/ε2_at_633_nm": 0.4, "colour_CIELAB": {"L*": 85, "a*": -3, "b*": 3, "C*": 4}, "sunlight_absorbed_by_an_opaque_piece_percent": 34, "daylight_through_a_10_nm_film_percent": 23, "width_of_hyperbolic_range_eV": 0.0, "absorption_of_a_small_sphere_in_water_um2_per_um3": {"400 to 700 nm": 20, "700 to 1350 nm": 4.5}, "mean_interband_ε2_from_800_to_2500_nm": 52}, "structure": {"cell": {"a": 7.124, "c": 17.14}, "sites": [["Ag", "3a", 0, 0, 0], ["Pd", "3a", 0, 0, 0.207], ["Pd", "3a", 0, 0, 0.5225], ["Pd", "3a", 0, 0, 0.7197], ["Te", "9b", 0.0119, 0.657, 0.782], ["Te", "9b", 0.0452, 0.351, 0.2835]], "relaxed_in": "r²SCAN+rVV10", "starting_structure": "a calculated one from the Alexandria database"}, "ground_state": {"method": "r²SCAN+rVV10", "program": "dft", "energy_above_hull_meV_per_atom": 105, "magnetic_order": "none"}, "notes_on_the_results": {"notes": ["The free electrons' plasma energy is 3.07 eV (2.9 across c and 3.4 along c). The plasmon is given for light polarised along c, where the crystal conducts best. That polarisation's ε₁ first rises through zero at 0.34 eV, but with an ε₂ of 149 that is too damped to count as a plasmon. The lowest zero that is sharp, or has little loss, is the plasmon at 16.64 eV.", "Up to 8 eV, the mean ε₂ of the transitions between bands has a local peak of 6.2 at 5.4 eV. For light polarised along c, the ε₂ of the transitions between bands is already over 1 at 0.3 eV, the lowest energy that is looked at, so no onset is given. A clear window, in which it stays under 1 just above the plasmon, is looked for only where the plasmon lies under 5 eV.", "At 633 nm, depending on the polarisation, it reflects 62% across c and 67% along c, a contrast of 5 points.", "Between 0.5 and 5 eV, a small sphere of it in water absorbs with its most prominent peak at 3.52 eV, where its cross-section for each volume is 74 μm² per μm³ and ε is −3.3 + 5.1i for the polarisation that absorbs most. The sphere's plasmon needs ε₁ near −3.5 and a small ε₂.", "From 4.19 eV to 5.11 eV, ε₁ is negative for one polarisation and positive for another, and that is the widest of several such stretches. But to count as hyperbolic it has to be larger in size than ε₂ in both, and no such range is 0.05 eV wide. Within that stretch it comes nearest at 4.48 eV, where ε is 1.4 + 4.0i across c and −1.4 + 4.2i along c."]}, "run_times": {"this_property": ["r²SCAN+rVV10 single point with independent-particle optics (10 atoms, 6×6×6 k-mesh, 171 bands, k·p interpolation between the k-points): 4.0 min on 4 vCPUs (Intel Xeon)."]}}